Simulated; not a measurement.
{"formula": "Ca2AgO3", "space_group": "C2/m", "property": "effective masses", "method": {"name": "r²SCAN without spin–orbit coupling or phonons, as the bare bands' conductivity masses, averaged over each edge's carriers at 300 K", "program": "The DFT code and BoltzTraP2 26.3.1", "known_error": "We have no test on magnets, whose masses depend strongly on the functional."}, "notes": ["A carrier's mass is the harmonic mean over directions.", "The distance to the next band is the least at one k-point, among the states within 0.1 eV of the edge.", "The masses are averaged over magnetic domains.", "The moments are held in their order, which a real crystal may have lost at 300 K. Another order, even of nearly the same energy, can halve or double a heavy mass.", "The remaining notes are on the crystal's structure and ground state.", "r²SCAN can choose the wrong magnetic order, or give one to a crystal that really has none."], "caution": "Some of these results are doubtful; see the notes after them.", "values": {"electron_mass_mₑ": 0.42, "electron_masses_by_direction_mₑ": {"along b": 0.15, "at 16° from a": 5.8, "at 16° from the normal to the ab plane": 31}, "electron_density_of_states_mass_mₑ": 2.9, "effective_density_of_conduction_states_at_300_K_per_cm3": 1.2e+20, "distance_to_the_next_conduction_band_of_its_spin_eV": 3.44, "hole_mass_mₑ": 0.5, "hole_masses_by_direction_mₑ": {"along b": 0.18, "at 17° from a": 3.4, "at 17° from the normal to the ab plane": 31}, "hole_density_of_states_mass_mₑ": 2.9, "effective_density_of_valence_states_at_300_K_per_cm3": 1.3e+20, "distance_to_the_next_valence_band_of_its_spin_eV": 0.56}, "structure": {"cell": {"a": 10.363, "b": 4.633, "c": 3.444, "beta": 102.18}, "sites": [["Ag", "2a", 0, 0, 0], ["Ca", "4i", 0.3346, 0, 0.3451], ["O", "2b", 0, 0.5, 0], ["O", "4i", 0.1743, 0, 0.746]], "relaxed_in": "r²SCAN", "starting_structure": "a calculated one from the Alexandria database"}, "ground_state": {"method": "r²SCAN", "program": "dft", "energy_above_hull_meV_per_atom": 39, "magnetic_order": "antiferromagnetic"}, "notes_on_the_results": {"notes": ["The gap of these bands, 0.23 eV, is well under HSE06's, 1.39, so a light band's mass is probably too light.", "The magnetic cell is twice as large as the crystal's primitive cell. That folds the bands, so the next band can be the same one, brought from another wavevector.", "The interpolation failed our checks on a uniform k-mesh of 336 points, so these masses are from one of 900, with any finer points near the band edges.", "The remaining notes are on the crystal's structure and ground state.", "Learned potentials relaxed some other structures of this formula and put them higher, and DFT didn't calculate them, so one may still be lower.", "In r²SCAN, a gap as narrow as this crystal's is often half the real one, or less."]}, "run_times": {"this_property": ["r²SCAN single point with band energies, 12 runs (12 atoms, 576 k-points, spin-polarised): from 30 s to 59 s (both of those: bands at 320 k-points) on 16 vCPUs (AMD EPYC), summing to 7.9 min.", "BoltzTraP2, band interpolation and Boltzmann transport (12 atoms, 4 bands, 713 irreducible k-points): 16 s on 4 vCPUs (AMD EPYC).", "BoltzTraP2, band interpolation and Boltzmann transport (12 atoms, 4 bands, 1,985 irreducible k-points): 77 s on 32 vCPUs (Intel Xeon).", "Together these used 2.8 vCPU-hours."]}}